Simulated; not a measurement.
{"formula": "La6ZnAl5", "space_group": "Cmmm", "property": "plasma frequency and Fermi velocity", "method": {"name": "r²SCAN", "program": "The DFT code and BoltzTraP2 26.3.1", "known_error": "In our tests on 28 metals, its plasma frequencies missed the measured ones by 13% in the median and were mostly too high, most of all in the magnets Fe and FeSn, at 1.7 and 2.6 times the measured."}, "notes": ["BoltzTraP2 interpolated the bands from 726 irreducible k-points. The sums over the Fermi surface are at 300 K, without spin–orbit coupling. The plasma frequency is Drude's, unscreened. All electrons are taken to have one mean free path λ, which isn't calculated. Correlations that make electrons heavier are left out."], "structure": {"cell": {"a": 5.387, "b": 16.171, "c": 7.615}, "sites": [["La", "4k", 0, 0, 0.2464], ["La", "8n", 0, 0.3346, 0.2479], ["Zn", "2b", 0.5, 0, 0], ["Al", "2c", 0.5, 0, 0.5], ["Al", "4i", 0, 0.1664, 0], ["Al", "4j", 0, 0.167, 0.5]], "relaxed_in": "r²SCAN", "starting_structure": "a calculated one from the Alexandria database"}, "values": {"plasma_frequency_eV": 2.82, "rms_fermi_velocity_1e5_m_per_s": 3.98, "resistivity_times_mean_free_path_1e-16_ohm_m2": 28.0, "lowest_plasma_frequency_eV": 2.63, "highest_plasma_frequency_eV": 2.99, "resistivity_times_mean_free_path_along_best_axis_1e-16_ohm_m2": 27.2, "resistivity_times_mean_free_path_along_worst_axis_1e-16_ohm_m2": 28.9}, "ground_state": {"method": "r²SCAN", "program": "dft", "energy_above_hull_meV_per_atom": 72, "magnetic_order": "none"}, "notes_on_the_results": {"notes": ["The plasma frequency is 2.99 eV along b, 2.82 along c and 2.63 along a, with a root mean square of 2.82. On their own k-mesh, these sums have 0.53 states per eV and atom at the Fermi level.", "The resistivity times λ is 27.2 × 10⁻¹⁶ Ω m² along b, 27.9 along a and 28.9 along c, with a harmonic mean of 28.0."]}, "run_times": {"this_property": ["r²SCAN single point with band energies, 7 runs (12 atoms, 144 k-points): from 11 s (bands at 50 k-points) to 41 s (bands at 726 k-points) on 16 vCPUs (AMD EPYC), summing to 2.5 min.", "BoltzTraP2, band interpolation and Boltzmann transport, 4 runs (12 atoms, 7 bands): from 3 s (50 irreducible k-points) to 7 s (726 irreducible k-points) on 4 vCPUs (Intel Xeon), summing to 17 s.", "Together these used 40 vCPU-minutes."]}}